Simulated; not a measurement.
{"material": "amorphous Al₅₀Ta₅₀ oxide", "nominal_atomic_percent": {"Al": 16.67, "O": 66.67, "Ta": 16.67}, "how_its_cells_were_made": "The learned potential PET-MAD-S 1.6 cooled 6 melts of about 102 atoms (starting temperature 3900 to 4300 K) at 85 to 96 K/ps, with its pressure corrected to DFT's, to 45% of their starting temperature, and then to 300 K in a few ps. VASP, in r²SCAN+rVV10 without spin, then relaxed each glass's atoms and volume at 0 K. Springs kept the hot anions from pairing. So fast a quench leaves more disorder than a real glass has, and the composition may really crystallise or unmix.", "cell": "Number 2 of 6. One cell's values scatter about the glass's.", "atoms_in_the_cell": {"Al": 17, "O": 68, "Ta": 17}, "structure": {"method": "A learned potential's quench, last relaxed in r²SCAN+rVV10 by our DFT code.", "cubic_cell_side_angstrom": 10.773, "positions_angstrom": {"Al": [[3.61, 4.0, 4.43], [7.46, 1.74, 0.91], [6.56, 6.29, 0.77], [1.57, 0.87, 6.5], [8.3, 7.3, 4.28], [10.69, 9.78, 8.5], [1.03, 5.75, 1.67], [5.95, 3.07, 6.33], [4.57, 8.67, 0.79], [5.51, 8.35, 8.39], [9.41, 10.77, 10.75], [7.79, 4.64, 2.44], [10.28, 4.91, 7.55], [0.06, 2.72, 0.73], [7.25, 10.47, 9.0], [9.67, 5.71, 10.74], [8.73, 4.39, 5.28]], "O": [[1.98, 4.11, 4.98], [0.63, 6.46, 6.76], [9.4, 1.72, 0.46], [3.41, 10.6, 3.76], [5.76, 6.31, 5.07], [7.5, 0.02, 0.01], [3.18, 0.05, 9.51], [10.51, 6.92, 1.1], [4.09, 5.09, 8.29], [8.2, 5.45, 0.89], [5.15, 1.57, 6.52], [2.37, 2.0, 7.62], [0.63, 4.94, 3.16], [0.06, 4.49, 0.56], [1.78, 8.47, 5.35], [1.03, 4.27, 8.43], [6.83, 7.74, 3.13], [6.02, 1.09, 4.06], [3.66, 5.38, 3.38], [7.2, 7.94, 0.54], [8.03, 7.88, 5.91], [6.23, 6.75, 7.72], [2.36, 6.76, 8.98], [9.79, 8.34, 7.99], [9.38, 9.36, 1.11], [4.83, 6.99, 1.26], [5.55, 9.79, 1.76], [5.72, 1.64, 1.4], [2.94, 6.27, 5.85], [4.59, 8.03, 9.88], [7.28, 3.24, 5.24], [6.96, 2.92, 10.38], [7.37, 1.2, 8.0], [9.43, 2.91, 4.26], [7.79, 2.91, 2.37], [10.22, 7.16, 4.2], [4.34, 2.31, 9.0], [9.59, 3.07, 7.38], [8.82, 8.83, 3.35], [0.87, 9.74, 2.73], [1.35, 2.16, 10.34], [1.5, 9.13, 8.14], [3.02, 1.07, 1.41], [5.73, 5.51, 10.2], [2.99, 10.62, 6.59], [0.08, 0.36, 7.29], [8.61, 0.78, 5.51], [4.06, 8.09, 3.5], [6.16, 5.24, 2.24], [10.56, 4.64, 5.48], [9.15, 10.69, 8.92], [1.08, 1.55, 5.01], [4.64, 4.15, 5.83], [7.3, 8.69, 8.64], [0.38, 10.33, 10.29], [9.49, 5.86, 9.01], [3.56, 4.13, 10.4], [8.68, 5.48, 6.74], [8.29, 5.48, 3.91], [6.4, 3.9, 7.8], [2.43, 6.1, 0.74], [4.12, 7.89, 7.24], [5.46, 10.19, 8.4], [0.65, 2.4, 2.34], [3.89, 2.63, 3.47], [7.99, 0.39, 2.48], [2.89, 9.16, 1.03], [1.5, 7.24, 3.0]], "Ta": [[2.18, 10.72, 0.21], [1.1, 6.04, 4.83], [4.53, 1.12, 2.69], [4.15, 0.69, 7.77], [2.34, 3.21, 9.12], [7.8, 1.6, 3.95], [8.33, 7.27, 7.61], [7.43, 9.23, 1.87], [9.08, 1.31, 7.27], [4.75, 5.99, 6.7], [3.69, 6.14, 10.2], [5.1, 6.54, 3.3], [2.46, 9.03, 3.7], [5.61, 3.71, 9.46], [10.46, 8.3, 2.51], [2.12, 7.66, 7.32], [0.52, 3.06, 4.07]]}}, "density": {"method": "The volume that VASP's r²SCAN+rVV10 gave after the learned potential's quench.", "known_error": "It was 4% from the measured density (root mean square) in 45 oxide glasses and dense films.", "g_per_cm3": 6.14}, "thermal_conductivity": {"method": "Calculated by the harmonic theory of Allen and Feldman, in r²SCAN+rVV10 without spin, by our plane-wave PAW DFT code. That relaxed the cell's atoms again at its volume, to 0.003 eV/Å, and found its force constants by perturbation theory, at 500 eV and Γ. They were interpolated to 4×4×4 wavevectors, with the long-ranged forces of the Born charges. A mode's diffusivity sums its couplings to the others by the heat flux, and we gave that sum's delta function a Gaussian's standard deviation of 1.3 meV, which is four spacings of the lower half of the modes. The modes have Bose–Einstein statistics, and the structure is frozen at every temperature. Anharmonicity, the long free paths of sound waves, any electrons' heat and a film's interfaces are left out.", "known_error": "It usually reads low, and it failed its check on films. For about 55 bulk oxide glasses at room temperature, it gave a median 0.8 of the measured value, and 0.65 to 1.1 for eight in ten. About a quarter of those were measured as diffusivities, which we multiplied by our own heat capacities. For 19 oxide and nitride films the median was 0.8 too, but that range was 0.5 to 1.6, and it predicted the changes between one laboratory's films no better than assuming none. In–Zn and In–Ga–Zn oxides read 0.45 to 0.75, and no oxide of Hf or Zr could be checked. Other temperatures are nearly unchecked, and the cold values can be much lower still, as Si₃N₄'s was at 100 K.", "at_300_k_w_per_m_k": 0.806, "along_x_y_and_z_at_300_k_w_per_m_k": [0.852, 0.75, 0.817], "by_temperature_w_per_m_k": {"100 K": 0.357, "150 K": 0.521, "200 K": 0.645, "250 K": 0.738, "300 K": 0.806, "400 K": 0.896, "500 K": 0.948, "600 K": 0.981}}, "dielectric_response": {"method": "Perturbation theory in r²SCAN+rVV10 by our DFT code, on a shifted 2×2×2 mesh, with the ions' part from the harmonic modes at Γ. One soft mode can dominate that part in a cell.", "known_error": "These weren't themselves checked against measurements. In 356 oxide cells both constants were a median 2% above those of a method in VASP, whose static constant erred by about 25% against measured oxides. That one was 1.6 to 1.8 times too high for five of nine films with much La or Zr, and only 0.4 to 0.6 of the four highest measured constants, those of Nb₂O₅, SrTa₂O₆, LaLuO₃ and a bismuth borate.", "electronic_dielectric_constant": 3.67, "static_dielectric_constant": 13.0, "mean_born_charges_e": {"Al": 3.12, "O": -2.15, "Ta": 5.48}}, "run_times": ["r²SCAN+rVV10 relaxation, perturbation theory with a field and Allen–Feldman sums in our DFT code (102 atoms): 510 s on 16 vCPUs (AMD EPYC)."]}